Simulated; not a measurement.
{"formula": "Y6Sb3PSe2", "space_group": "C2/m", "property": "relaxed structure and formation energy", "method": {"name": "r²SCAN+rVV10", "program": "dft"}, "notes": ["A learned potential took the relaxation's first steps, and DFT finished it. No distortion of lower symmetry was looked for, except any that an order of spins or orbitals brings, so the crystal may be unstable against one.", "The values with spin–orbit coupling rest on a further run, with no atom moved. All the others leave it out.", "The hull is built from a list of measured and predicted phases of these elements, in the same method. Most of those were relaxed by a learned potential and then loosely by DFT, which in a few left the potential's cell as it was.", "In our tests the cohesive energies of 22 transition metals missed by 0.4 eV per atom on average, and a compound carries its elements' errors in proportion.", "The states at the Fermi level are averaged over about 0.1 eV.", "A label such as Y1 counts that element's sites, in the structure's order.", "Our list of phases has no other structure of this formula, so none was compared."], "structure": {"cell": {"a": 18.358, "b": 4.201, "c": 8.431, "beta": 103.29}, "sites": [["Y", "4i", 0.1578, 0, 0.584], ["Y", "4i", 0.1673, 0, 0.0792], ["Y", "4i", 0.4998, 0, 0.2688], ["Sb", "2a", 0, 0, 0], ["Sb", "4i", 0.33, 0, 0.6656], ["P", "2c", 0, 0, 0.5], ["Se", "4i", 0.3333, 0, 0.1653]], "relaxed_in": "r²SCAN+rVV10", "before_relaxation": {"source": "a calculated one from the Alexandria database", "space_group": "C2/m", "cell": {"a": 18.482, "b": 4.222, "c": 8.476, "beta": 103.43}, "sites": [["Y", "4i", 0.1569, 0, 0.5846], ["Y", "4i", 0.1672, 0, 0.0792], ["Y", "4i", 0.4998, 0, 0.2697], ["Sb", "2a", 0, 0, 0], ["Sb", "4i", 0.3297, 0, 0.6646], ["P", "2c", 0, 0, 0.5], ["Se", "4i", 0.3334, 0, 0.1651]]}}, "values": {"formation_energy_eV_per_atom": -1.711, "energy_above_hull_meV_per_atom": 35, "cohesive_energy_eV_per_atom": 5.33, "band_gap_eV": 0.0, "states_at_fermi_level_per_eV_per_atom": 0.3, "unenhanced_sommerfeld_coefficient_mJ_per_K2_per_mol_of_atoms": 0.72, "density_g_per_cm3": 5.71, "volume_Å3_per_atom": 26.36, "magnetic_order": "none", "formation_energy_with_spin_orbit_eV_per_atom": -1.711, "band_gap_with_spin_orbit_eV": 0.0, "states_at_fermi_level_with_spin_orbit_per_eV_per_atom": 0.31, "dimensions_of_bonding": 3, "is_polar": false, "nearest_neighbours_Å": {"Y–P": 2.82, "Y–Se": 2.94, "Y–Sb": 2.99}, "neighbours": {"Y1": "1 P at 2.82 Å, 2 Se at 2.96 Å and 3 Sb (2 at 3.02 and 1 at 3.08 Å)", "Y2": "3 Se (2 at 2.94 and 1 at 2.97 Å) and 3 Sb (1 at 2.99 and 2 at 3.00 Å)", "Y3": "2 P at 2.86 Å, 1 Se at 2.98 Å and 3 Sb (1 at 3.05 and 2 at 3.09 Å)", "Sb1": "6 Y (2 at 2.99 and 4 at 3.09 Å) [octahedron, angles 86 to 94°]", "Sb2": "6 Y at 3.00 to 3.08 Å [octahedron, angles 84 to 95°]", "P": "6 Y (2 at 2.82 and 4 at 2.86 Å) [PY₆ octahedron, angles 86 to 94°]", "Se": "6 Y at 2.94 to 2.98 Å [SeY₆ octahedron, angles 85 to 93°]"}, "shortest_distances_of_other_pairs_Å": {"Y–Y": 3.9}, "lowest_mixture_of_other_formulas": [{"formula": "Y6Sb5Se", "space_group": "C2/m", "share_of_atoms": 0.6, "formation_energy_eV_per_atom": -1.53, "structure_is_from": "Alexandria"}, {"formula": "Y2PSe", "space_group": "R-3m", "share_of_atoms": 0.267, "formation_energy_eV_per_atom": -2.07, "structure_is_by_analogy": true}, {"formula": "Y4PSe3", "space_group": "Cmmm", "share_of_atoms": 0.133, "formation_energy_eV_per_atom": -2.074, "structure_is_from": "Alexandria"}], "energy_above_that_mixture_meV_per_atom": 35}, "notes_on_the_results": {"notes": ["Through its 1 P and 2 Se, Y1 shares edges with 3 Y, and corners with 9 Y (Y–P/Se–Y 90 to 180°). Through its 3 Se, Y2 shares edges with 3 Y, and corners with 9 Y (Y–Se–Y 91 to 177°). Through its 2 P and 1 Se, Y3 shares edges with 3 Y, and corners with 9 Y (Y–P/Se–Y 91 to 180°). That count leaves out Sb.", "The formation energy is relative to hcp Y (ferromagnetic in r²SCAN+rVV10, unlike the real metal; the moments lower that metal by about 40 meV per Y atom), rhombohedral Sb, black P (measured enthalpies usually start from red P or else from white P, which lies higher) and trigonal Se.", "No lower state came from starting with parallel spins."], "on_the_method": {"known_error": "On compounds with a large volume per atom in our tests, it missed measured formation enthalpies by 0.06 eV per atom and volumes by 1.7% on average. Its competing phases and elements may have used any of our builds. Put on one zero, their energies agreed within 0.13 meV per atom in nine of ten, but about one magnetic run in fifty ended in another state."}}, "run_times": {"relaxation_and_ground_state": ["The learned potential PET-MAD, first guess at the structure, which DFT may not use (12 atoms): 17 s on 4 vCPUs (AMD EPYC).", "r²SCAN+rVV10 single point (12 atoms, 36 k-points, spin-polarised): 22 s on 4 vCPUs (AMD EPYC).", "r²SCAN+rVV10 single point, 4 runs (12 atoms): from 7 s (120 k-points, light settings) to 14 s (288 k-points) on 16 vCPUs (AMD EPYC), summing to 44 s.", "r²SCAN+rVV10 relaxation (12 atoms, 135 k-points, 5 steps): 15 s on 16 vCPUs (AMD EPYC).", "r²SCAN+rVV10 single point with band energies (12 atoms, 160 k-points, bands at 225 k-points): 17 s on 16 vCPUs (AMD EPYC).", "r²SCAN+rVV10 single point with density of states (12 atoms, 80 k-points, 640-point k-mesh for the density of states): 20 s on 16 vCPUs (AMD EPYC).", "r²SCAN+rVV10+SOC single point with density of states (12 atoms, 80 k-points, 640-point k-mesh for the density of states): 64 s on 16 vCPUs (AMD EPYC).", "Together these used 45 vCPU-minutes."]}}